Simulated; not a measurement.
{"material": "Tl(0001) on ZrO₂(−111) (baddeleyite structure)", "family": "metal films on oxides and halides", "design": {"metal": "Tl(0001)", "substrate": "ZrO2(-111)"}, "interface": "Tl(0001) on ZrO₂(−111) (baddeleyite structure)", "metal_structure": "hcp", "model": "A clean film on a clean face, at 0 K. It is strained to a common cell with at least six of its atoms to a layer, and never to a smaller one or a multiple of that, even where the two lattices match, so it usually meets the face at many different sites. The work of adhesion is the work to part them, or twice the metal's surface energy if that is less. The contact angle follows from it by the Young–Dupré equation.", "method": "r²SCAN+rVV10 with PAW at 450 eV, in the DFT code. The learned potential PET-MAD searched for the face's reconstruction and the film's placing, and DFT relaxed the lowest that it found, with the ceramic's lower half held and the film's outer layers rigid. There is no dipole correction. Each material's crystal and surface energy, and an insulator's band edges, were calculated once beforehand, and aren't among this design's timed runs.", "check_against_measurements": {"summary": "The work of adhesion was compared with published wetting, mostly read at second hand (Harding 1970, Ogino 1973, Li 1992, Gladkikh 2015, and others). Nearly all is of liquid drops, whose works were divided by 0.78, the median ratio of the liquids' measured tensions to the calculated surface energies. On 46 pairs, changes were 0.73 J/m² off, against 0.84 for predicting none, but changes of substrate alone were no better than predicting none, and Fe, Co and Ni on silica came out about 1 J/m² too low. So the least change is supported only for a change of metal. A single contact angle, fitted to all pairs, does better, at 0.60. Pairs that reacted in the laboratory were left out, though some are allowed here, such as Ti on MgO. The angle was not scored, and the height and the barrier are unchecked. Three pairs that were found later, on Y₂O₃ and BaTiO₃, were missed by 0.4 to 0.6 J/m², and leave those figures nearly as they are. Only 16 of the listed crystals were compared, so the rest are unchecked, as are films of Sb, Bi and compounds.", "properties": {"work of adhesion": {"bar": "missed, with an error in a change of 0.73 J/m² where at most 0.45 was allowed, and 73% of signs right where 80% were needed", "least_change_taken_as_resolved": "0.8 J/m²"}}, "failed": {"a work of adhesion's change between two substrates": "an error in a change of 0.68 J/m², against a bar of 0.45 and 0.60 for predicting no change"}}, "known_limit": "The work to part is the strained film's, while the metal's surface energy is the unstrained one. The contact angle, the cap on the work of adhesion and any interface energy therefore mix the two, and may be biased where the strain changes the film's area by over 5%, as it does in this cell. The size of that bias wasn't calculated.", "warnings": ["To fit the cell, the film is strained by over 7% in one direction, far more than a thick film would hold. The work to part is that strained film's, while the metal's surface energy, which sets the contact angle and caps the work of adhesion, is the unstrained one."], "work_of_adhesion_J_per_m2": 0.5, "work_to_part_J_per_m2": 0.5, "work_to_part_before_sides_relax_J_per_m2": 0.54, "work_to_part_by_PET_MAD_J_per_m2": 0.26, "contact_angle_degrees": 86, "metal_surface_energy_J_per_m2": 0.47, "ceramic_surface_energy_mean_of_both_faces_J_per_m2": 1.38, "first_layer_above_highest_ceramic_atom_angstrom": 2.25, "first_layer_to_nearest_ceramic_atom": {"Tl–O": {"least_angstrom": 2.49, "mean_angstrom": 3.08}, "Tl–Zr": {"least_angstrom": 3.36, "mean_angstrom": 3.68}}, "in_the_top_angstrom_of_a_cell_of_the_bare_face": "4 O and 1 Zr", "area_angstrom2": 133.0, "film_principal_strains": [0.079, -0.0253], "angle_as_laid_between_film_shortest_in_plane_bond_and_face_shortest_repeat_degrees": 8.5, "k_mesh": [4, 2, 1], "electron_barrier_with_HSE06_edges_eV": 1.07, "ceramic_HSE06_gap_on_its_mesh_eV": 5.23, "barrier_range_over_the_middle_atoms_eV": 0.81, "barrier_definition": "The bulk's HSE06 conduction edge, lined up on the electrostatic potential at the slab's middle atoms, less the slab's r²SCAN+rVV10 Fermi level. The range is the span of those atoms' line-ups. That span is between single sites of a thin, relaxed slab, and isn't the mean's error. In 173 test designs the innermost atoms alone moved the mean by at most about 0.25 eV.", "bulk_HSE06_and_r2SCAN_edges_seconds_on_16_CPUs": 103, "crystals": ["ZrO₂ is indexed in P21/c, with a = 5.131 Å, b = 5.232 Å, c = 5.290 Å, β = 99.2°, as DFT relaxed it."], "structure_relaxed_by_PET_MAD": {"cell_angstrom": [[3.255, 6.566, 0.0], [-17.009, 6.566, 0.0], [0.0, 0.0, 30.575]], "elements": ["O", "O", "O", "O", "O", "O", "O", "O", "O", "Zr", "Zr", "Zr", "O", "O", "O", "Zr", "Zr", "Zr", "Zr", "Zr", "Zr", "O", "O", "O", "Zr", "Zr", "Zr", "O", "O", "O", "O", "O", "O", "O", "O", "O", "O", "O", "O", "O", "O", "O", "O", "O", "O", "Zr", "Zr", "Zr", "O", "O", "O", "Zr", "Zr", "Zr", "Zr", "Zr", "Zr", "O", "O", "O", "Zr", "Zr", "Zr", "O", "O", "O", "O", "O", "O", "O", "O", "O", "O", "O", "O", "O", "O", "O", "O", "O", "O", "Zr", "Zr", "Zr", "O", "O", "O", "Zr", "Zr", "Zr", "Zr", "Zr", "Zr", "O", "O", "O", "Zr", "Zr", "Zr", "O", "O", "O", "O", "O", "O", "O", "O", "O", "Tl", "Tl", "Tl", "Tl", "Tl", "Tl", "Tl", "Tl", "Tl", "Tl", "Tl", "Tl", "Tl", "Tl", "Tl", "Tl", "Tl", "Tl", "Tl", "Tl", "Tl", "Tl", "Tl", "Tl", "Tl", "Tl", "Tl", "Tl", "Tl", "Tl", "Tl", "Tl", "Tl", "Tl", "Tl", "Tl", "Tl", "Tl", "Tl", "Tl", "Tl", "Tl", "Tl", "Tl", "Tl", "Tl", "Tl", "Tl"], "positions_angstrom": [[-8.527, 8.137, 5.5], [-1.772, 8.137, 5.5], [-15.281, 8.137, 5.5], [-5.552, 9.013, 5.938], [-2.052, 2.448, 5.938], [-12.307, 9.013, 5.938], [-10.285, 5.801, 6.017], [-3.531, 5.801, 6.017], [-13.785, 12.367, 6.017], [-3.543, 8.064, 6.373], [-0.044, 1.498, 6.373], [-10.298, 8.064, 6.373], [-6.641, 3.634, 6.358], [0.113, 3.634, 6.358], [-10.141, 10.199, 6.358], [-8.654, 4.407, 6.643], [-1.899, 4.407, 6.643], [-12.154, 10.973, 6.643], [-5.319, 5.115, 6.913], [1.436, 5.115, 6.913], [-12.073, 5.115, 6.913], [-7.284, 6.0, 6.698], [-0.53, 6.0, 6.698], [-14.039, 6.0, 6.698], [-7.156, 8.067, 6.938], [-3.656, 1.501, 6.938], [-13.91, 8.067, 6.938], [-7.359, 10.236, 7.44], [-3.859, 3.671, 7.44], [-14.114, 10.236, 7.44], [-5.155, 7.091, 7.634], [1.6, 7.091, 7.634], [-11.909, 7.091, 7.634], [-9.124, 8.015, 7.989], [-2.37, 8.015, 7.989], [-15.879, 8.015, 7.989], [-8.408, 4.09, 8.623], [-1.653, 4.09, 8.623], [-11.908, 10.656, 8.623], [-5.605, 4.805, 9.0], [1.15, 4.805, 9.0], [-12.359, 4.805, 9.0], [-6.884, 8.273, 9.226], [-3.384, 1.708, 9.226], [-13.639, 8.273, 9.226], [-7.13, 10.483, 9.546], [-3.63, 3.917, 9.546], [-13.884, 10.483, 9.546], [-10.166, 5.962, 9.634], [-3.412, 5.962, 9.634], [-13.666, 12.528, 9.634], [-5.38, 6.855, 9.808], [1.375, 6.855, 9.808], [-12.134, 6.855, 9.808], [-8.865, 7.52, 9.969], [-2.111, 7.52, 9.969], [-15.62, 7.52, 9.969], [-4.071, 8.433, 10.162], [-0.573, 1.867, 10.163], [-10.827, 8.432, 10.161], [-7.129, 3.912, 10.229], [-0.374, 3.913, 10.232], [-10.628, 10.476, 10.23], [-7.33, 6.111, 10.587], [-0.575, 6.11, 10.588], [-14.085, 6.11, 10.584], [-8.632, 9.569, 10.806], [-5.132, 3.003, 10.804], [-15.389, 9.57, 10.806], [-9.088, 3.742, 11.181], [-2.334, 3.742, 11.184], [-12.588, 10.309, 11.181], [-5.112, 6.404, 11.835], [1.638, 6.397, 11.834], [-11.868, 6.405, 11.84], [-9.085, 7.274, 12.179], [-2.324, 7.274, 12.176], [-15.838, 7.271, 12.175], [-6.874, 4.166, 12.368], [-0.12, 4.162, 12.375], [-10.376, 10.728, 12.368], [-7.116, 6.329, 12.806], [-0.352, 6.329, 12.817], [-13.865, 6.329, 12.803], [-6.96, 8.382, 13.114], [-3.462, 1.817, 13.127], [-13.714, 8.383, 13.104], [-8.924, 9.272, 12.871], [-5.424, 2.71, 12.862], [1.334, 2.706, 12.87], [-5.586, 9.977, 13.144], [-2.086, 3.414, 13.148], [-12.338, 9.974, 13.145], [-7.608, 10.767, 13.434], [-4.11, 4.203, 13.433], [-14.363, 10.766, 13.429], [-3.932, 6.326, 13.432], [2.822, 6.315, 13.426], [-10.693, 6.316, 13.444], [-3.966, 8.584, 13.766], [-0.474, 2.008, 13.774], [-10.729, 8.579, 13.77], [-8.68, 5.375, 13.862], [-1.926, 5.377, 13.872], [-12.174, 11.94, 13.878], [-5.737, 6.239, 14.333], [1.022, 6.249, 14.342], [-12.508, 6.228, 14.339], [-9.948, 6.219, 17.018], [-8.334, 9.477, 16.909], [-12.023, 8.896, 16.862], [-15.688, 8.322, 16.909], [-10.342, 12.196, 16.59], [-14.113, 11.55, 16.987], [-17.745, 11.043, 16.877], [-21.38, 10.452, 16.933], [-16.074, 14.287, 16.546], [-19.691, 13.802, 16.953], [-6.354, 6.666, 16.715], [-4.753, 9.952, 16.955], [-7.973, 5.663, 19.649], [-6.383, 8.946, 19.674], [-10.016, 8.438, 19.634], [-13.624, 7.842, 19.616], [-8.391, 11.688, 19.628], [-12.016, 11.174, 19.624], [-15.697, 10.54, 19.671], [-19.341, 10.063, 19.652], [-14.083, 13.901, 19.597], [-17.616, 13.335, 19.57], [-21.359, 12.788, 19.613], [-19.734, 16.029, 19.668], [-10.074, 6.224, 22.317], [-8.446, 9.507, 22.317], [-12.095, 8.96, 22.317], [-15.743, 8.413, 22.317], [-10.467, 12.243, 22.317], [-14.116, 11.696, 22.317], [-17.764, 11.149, 22.317], [-21.413, 10.602, 22.317], [-16.137, 14.431, 22.317], [-19.786, 13.884, 22.317], [-6.425, 6.772, 22.317], [-4.798, 10.054, 22.317], [-8.184, 5.495, 25.075], [-6.556, 8.778, 25.075], [-10.205, 8.23, 25.075], [-13.853, 7.683, 25.075], [-8.578, 11.513, 25.075], [-12.226, 10.966, 25.075], [-15.874, 10.419, 25.075], [-19.523, 9.872, 25.075], [-14.247, 13.702, 25.075], [-17.896, 13.155, 25.075], [-21.544, 12.608, 25.075], [-19.917, 15.89, 25.075]]}, "structure_relaxed_by_DFT": {"cell_angstrom": [[3.255, 6.566, 0.0], [-17.009, 6.566, 0.0], [0.0, 0.0, 30.575]], "elements": ["O", "O", "O", "O", "O", "O", "O", "O", "O", "Zr", "Zr", "Zr", "O", "O", "O", "Zr", "Zr", "Zr", "Zr", "Zr", "Zr", "O", "O", "O", "Zr", "Zr", "Zr", "O", "O", "O", "O", "O", "O", "O", "O", "O", "O", "O", "O", "O", "O", "O", "O", "O", "O", "Zr", "Zr", "Zr", "O", "O", "O", "Zr", "Zr", "Zr", "Zr", "Zr", "Zr", "O", "O", "O", "Zr", "Zr", "Zr", "O", "O", "O", "O", "O", "O", "O", "O", "O", "O", "O", "O", "O", "O", "O", "O", "O", "O", "Zr", "Zr", "Zr", "O", "O", "O", "Zr", "Zr", "Zr", "Zr", "Zr", "Zr", "O", "O", "O", "Zr", "Zr", "Zr", "O", "O", "O", "O", "O", "O", "O", "O", "O", "Tl", "Tl", "Tl", "Tl", "Tl", "Tl", "Tl", "Tl", "Tl", "Tl", "Tl", "Tl", "Tl", "Tl", "Tl", "Tl", "Tl", "Tl", "Tl", "Tl", "Tl", "Tl", "Tl", "Tl", "Tl", "Tl", "Tl", "Tl", "Tl", "Tl", "Tl", "Tl", "Tl", "Tl", "Tl", "Tl", "Tl", "Tl", "Tl", "Tl", "Tl", "Tl", "Tl", "Tl", "Tl", "Tl", "Tl", "Tl"], "positions_angstrom": [[-8.527, 8.137, 5.5], [-1.772, 8.137, 5.5], [-15.281, 8.137, 5.5], [-5.552, 9.013, 5.938], [-2.052, 2.448, 5.938], [-12.307, 9.013, 5.938], [-10.285, 5.801, 6.017], [-3.531, 5.801, 6.017], [-13.785, 12.367, 6.017], [-3.543, 8.064, 6.373], [-0.044, 1.498, 6.373], [-10.298, 8.064, 6.373], [-6.641, 3.634, 6.358], [0.113, 3.634, 6.358], [-10.141, 10.199, 6.358], [-8.654, 4.407, 6.643], [-1.899, 4.407, 6.643], [-12.154, 10.973, 6.643], [-5.319, 5.115, 6.913], [1.436, 5.115, 6.913], [-12.073, 5.115, 6.913], [-7.284, 6.0, 6.698], [-0.53, 6.0, 6.698], [-14.039, 6.0, 6.698], [-7.156, 8.067, 6.938], [-3.656, 1.501, 6.938], [-13.91, 8.067, 6.938], [-7.359, 10.236, 7.44], [-3.859, 3.671, 7.44], [-14.114, 10.236, 7.44], [-5.155, 7.091, 7.634], [1.6, 7.091, 7.634], [-11.909, 7.091, 7.634], [-9.124, 8.015, 7.989], [-2.37, 8.015, 7.989], [-15.879, 8.015, 7.989], [-8.408, 4.09, 8.623], [-1.653, 4.09, 8.623], [-11.908, 10.656, 8.623], [-5.605, 4.805, 9.0], [1.15, 4.805, 9.0], [-12.359, 4.805, 9.0], [-6.884, 8.273, 9.226], [-3.384, 1.708, 9.226], [-13.639, 8.273, 9.226], [-7.13, 10.483, 9.546], [-3.63, 3.917, 9.546], [-13.884, 10.483, 9.546], [-10.166, 5.962, 9.634], [-3.412, 5.962, 9.634], [-13.666, 12.528, 9.634], [-5.38, 6.855, 9.808], [1.375, 6.855, 9.808], [-12.134, 6.855, 9.808], [-8.865, 7.52, 9.969], [-2.111, 7.52, 9.969], [-15.62, 7.52, 9.969], [-4.077, 8.433, 10.129], [-0.581, 1.868, 10.132], [-10.834, 8.435, 10.128], [-7.134, 3.907, 10.244], [-0.374, 3.906, 10.246], [-10.632, 10.472, 10.245], [-7.341, 6.105, 10.552], [-0.587, 6.102, 10.551], [-14.099, 6.105, 10.548], [-8.638, 9.572, 10.785], [-5.14, 3.005, 10.785], [-15.396, 9.571, 10.788], [-9.09, 3.738, 11.154], [-2.338, 3.739, 11.156], [-12.591, 10.316, 11.154], [-5.115, 6.377, 11.79], [1.635, 6.364, 11.793], [-11.877, 6.384, 11.794], [-9.092, 7.287, 12.142], [-2.335, 7.278, 12.14], [-15.852, 7.281, 12.147], [-6.881, 4.15, 12.351], [-0.128, 4.142, 12.357], [-10.382, 10.715, 12.353], [-7.109, 6.327, 12.784], [-0.351, 6.318, 12.793], [-13.86, 6.33, 12.783], [-6.96, 8.386, 13.048], [-3.464, 1.815, 13.038], [-13.711, 8.39, 13.006], [-8.926, 9.27, 12.888], [-5.429, 2.703, 12.875], [1.33, 2.701, 12.896], [-5.59, 9.972, 13.152], [-2.092, 3.394, 13.142], [-12.342, 9.97, 13.149], [-7.606, 10.772, 13.398], [-4.112, 4.193, 13.416], [-14.364, 10.764, 13.414], [-3.916, 6.326, 13.406], [2.832, 6.317, 13.408], [-10.681, 6.321, 13.42], [-4.003, 8.557, 13.695], [-0.524, 1.984, 13.708], [-10.76, 8.561, 13.708], [-8.681, 5.387, 13.804], [-1.933, 5.372, 13.812], [-12.178, 11.947, 13.823], [-5.745, 6.234, 14.269], [0.994, 6.246, 14.283], [-12.52, 6.248, 14.281], [-9.833, 6.279, 16.668], [-8.23, 9.626, 16.412], [-12.044, 8.794, 16.512], [-15.617, 8.332, 16.46], [-10.414, 12.114, 16.497], [-14.025, 11.631, 16.659], [-17.654, 11.087, 16.524], [-21.375, 10.636, 16.51], [-16.114, 14.405, 16.392], [-19.626, 13.87, 16.578], [-6.38, 6.821, 16.608], [-4.68, 10.021, 16.574], [-8.002, 5.571, 19.255], [-6.387, 8.944, 19.236], [-9.938, 8.445, 19.146], [-13.658, 7.777, 19.206], [-8.352, 11.669, 19.175], [-12.065, 11.027, 19.25], [-15.675, 10.49, 19.213], [-19.36, 9.982, 19.214], [-14.002, 13.883, 19.14], [-17.657, 13.251, 19.184], [-21.312, 12.734, 19.189], [-19.712, 15.977, 19.203], [-10.075, 6.208, 21.777], [-8.448, 9.491, 21.777], [-12.096, 8.944, 21.777], [-15.745, 8.397, 21.777], [-10.469, 12.227, 21.777], [-14.117, 11.68, 21.777], [-17.766, 11.133, 21.777], [-21.414, 10.586, 21.777], [-16.138, 14.416, 21.777], [-19.787, 13.868, 21.777], [-6.426, 6.756, 21.777], [-4.799, 10.038, 21.777], [-8.185, 5.479, 24.536], [-6.558, 8.762, 24.536], [-10.206, 8.215, 24.536], [-13.855, 7.668, 24.536], [-8.579, 11.498, 24.536], [-12.228, 10.95, 24.536], [-15.876, 10.403, 24.536], [-19.524, 9.856, 24.536], [-14.249, 13.686, 24.536], [-17.897, 13.139, 24.536], [-21.546, 12.592, 24.536], [-19.918, 15.875, 24.536]]}, "run_times": ["search of a film's placings with PET-MAD (156 atoms): 83 s on 16 vCPUs (AMD EPYC).", "r²SCAN+rVV10 relaxation of a slab, 5 runs (48 to 156 atoms): 53 to 684 s each on 16 vCPUs (AMD EPYC, Intel Xeon).", "r²SCAN+rVV10 levels of a slab (156 atoms): 130 s on 16 vCPUs (AMD EPYC)."]}